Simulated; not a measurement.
{"formula": "AsF3", "space_group": "Pna2_1", "property": "relaxed structure and formation energy", "method": {"name": "r²SCAN+rVV10", "program": "dft", "known_error": "On crystals of molecules or chains in our tests, it missed measured formation enthalpies by 0.07 eV per atom and volumes by 3% on average; but in 131 F-rich crystals, r²SCAN+rVV10, mostly without a U, made every volume smaller than the measured one, by 6% on average. Its competing phases and elements may have used any of our builds. Put on one zero, their energies agreed within 0.13 meV per atom in nine of ten, but about one magnetic run in fifty ended in another state."}, "notes": ["A learned potential took the relaxation's first steps, and DFT finished it. No distortion of lower symmetry was looked for, except any that an order of spins or orbitals brings, so the crystal may be unstable against one.", "The hull is built from a list of measured and predicted phases of these elements, in the same method. Most of those were relaxed by a learned potential and then loosely by DFT, which in a few left the potential's cell as it was.", "The cohesive energy is relative to free atoms, and not to free molecules.", "A label such as F1 counts that element's sites, in the structure's order.", "The formation energy is relative to grey As and F₂ molecules.", "In a crystal of molecules, the gap in r²SCAN+rVV10 was typically 35 to 45% narrower than by G₀W₀ in our tests."], "structure": {"cell": {"a": 6.732, "b": 5.005, "c": 7.13}, "sites": [["As", "4a", 0.2067, 0.0428, 0], ["F", "4a", 0.0605, 0.4093, 0.4472], ["F", "4a", 0.1882, 0.8223, 0.6103], ["F", "4a", 0.1881, 0.8727, 0.2136]], "relaxed_in": "r²SCAN+rVV10", "before_relaxation": {"source": "a calculated one from the Materials Project", "space_group": "Pna2_1", "cell": {"a": 6.763, "b": 5.068, "c": 7.151}, "sites": [["As", "4a", 0.2092, 0.0397, 0], ["F", "4a", 0.0607, 0.4015, 0.4447], ["F", "4a", 0.1805, 0.8127, 0.6111], ["F", "4a", 0.1903, 0.8685, 0.2129]]}}, "values": {"formation_energy_eV_per_atom": -2.296, "energy_above_hull_meV_per_atom": 0, "cohesive_energy_eV_per_atom": 3.73, "band_gap_eV": 5.72, "gap_is_direct": false, "least_direct_gap_eV": 5.82, "density_g_per_cm3": 3.65, "volume_Å3_per_atom": 15.01, "magnetic_order": "none", "dimensions_of_bonding": 0, "is_polar": true, "nearest_neighbours_Å": {"As–F": 1.75}, "neighbours": {"As": "3 F at 1.75 Å [AsF₃ trigonal pyramid]", "F1": "1 As at 1.75 Å", "F2": "1 As at 1.75 Å", "F3": "1 As at 1.75 Å"}, "lowest_mixture_of_other_formulas": [{"formula": "As2F7", "space_group": "P2_1/m", "share_of_atoms": 0.964, "formation_energy_eV_per_atom": -2.276, "structure_is_by_analogy": true}, {"formula": "As", "share_of_atoms": 0.036}], "energy_above_that_mixture_meV_per_atom": -101}, "notes_on_the_results": {"notes": ["The strongest bonds, judged by their lengths, form separate AsF₃ groups, and the shortest contact between those is As–F at 2.72 Å.", "Another structure of this formula, one built by analogy with a form of SbF₃, in space group Ama2, lies 6 meV per atom above the crystal.", "The relaxed crystal is itself among the listed phases, one from the Materials Project, and the Materials Project or the COD lists a sample in its space group.", "No moments survive from a start with parallel spins.", "The band gap is indirect, from Γ to a point near k = (0.5, 0.5, 0.43). The least direct gap lies at Γ. Here k is in the reciprocal axes of the conventional cell."]}, "run_times": {"relaxation_and_ground_state": ["r²SCAN+rVV10 single point (16 atoms, 48 k-points, spin-polarised): 19 s on 4 vCPUs (AMD EPYC).", "r²SCAN+rVV10 relaxation, 2 runs (16 atoms): 11 s (160 k-points, 2 steps) and 14 s (48 k-points, 9 steps) on 16 vCPUs (AMD EPYC).", "r²SCAN+rVV10 single point with band energies (16 atoms, 48 k-points, bands at 79 k-points): 10 s on 16 vCPUs (AMD EPYC).", "r²SCAN+rVV10 single point with band energies, 2 runs (16 atoms, 48 k-points, bands at 8 k-points): 12 to 17 s each on 4 vCPUs (AMD EPYC).", "Together these used 13 vCPU-minutes."]}}